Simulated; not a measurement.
{"formula": "CsCu3O2", "space_group": "P-3m1", "property": "spin–orbit splittings at the band edges", "method": {"name": "r²SCAN with spin–orbit coupling", "program": "our DFT code", "known_error": "In our tests on 11 semiconductors with no atom heavier than tellurium, r²SCAN's split-off energies were typically 5% under the measured ones (in Carrier and Wei, arXiv:cond-mat/0403409), while its gaps are usually too narrow, and its spin splittings have had only one test against measurement (Sakano et al., arXiv:1205.3005)."}, "notes": ["The bands, and so the gap, were made self-consistent with spin–orbit coupling, with no atom moved.", "The crystal has an inversion, which with time reversal keeps every level twofold, so no band's spins are split.", "Coordinates of k are in the reciprocal axes of the conventional cell.", "The remaining notes are on the crystal's structure and ground state.", "r²SCAN puts Cu's and Ag's filled d levels too high, so such a compound's gap is typically 0.8 to 1.5 eV too narrow, and can close."], "structure": {"cell": {"a": 5.106, "c": 5.59}, "sites": [["Cs", "1a", 0, 0, 0], ["Cu", "3f", 0.5, 0, 0.5], ["O", "2d", "1/3", "2/3", 0.3047]], "relaxed_in": "r²SCAN", "starting_structure": "a measured one from the Crystallography Open Database"}, "values": {"r²SCAN_gap_without_the_coupling_eV": 1.74, "r²SCAN_gap_with_the_coupling_eV": 1.72, "valence_top_at": "A", "conduction_bottom_at": "near k = (0, 0, 0.08)", "valence_spin_splitting_meV": 0, "valence_spin_splitting_coefficient_α_eV_Å": 0, "conduction_spin_splitting_meV": 0, "conduction_spin_splitting_coefficient_α_eV_Å": 0}, "ground_state": {"method": "r²SCAN", "program": "our DFT code", "energy_above_hull_meV_per_atom": 0, "magnetic_order": "none"}, "repeats": [{"of": "a study of the band edges with spin–orbit coupling", "report": ["VASP calculated the crystal again in r²SCAN with spin–orbit coupling, self-consistently and with no atom moved. VASP's levels were taken at the k-points of our DFT code's edges. The bands without the coupling are our DFT code's.", "Band gap with the coupling: 1.71 eV, indirect, from A to a point near k = (0, 0, 0.08). At the conduction edge's k-point the direct gap is only 72 meV wider. Here k is in the reciprocal axes of the conventional cell.", "Without the coupling, neither edge is a threefold level that lies clear of the other bands, so no split-off energy is given.", "The crystal has an inversion, which with time reversal keeps every level twofold, so no band's spins are split."]}], "notes_on_the_results": {"notes": ["Without the coupling, neither edge is a threefold level that lies clear of the other bands, so no split-off energy is given."]}, "run_times": {"this_property": ["Our DFT code, r²SCAN+SOC single point with band energies (6 atoms, 100 k-points, with a search for the band edges over many further k-points): 8 s on 16 vCPUs (AMD EPYC)."]}}